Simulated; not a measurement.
{"material": "amorphous Si₁O₁.₇₁N₀.₁₉ on GaN", "family": "amorphous insulators on GaN and silicon carbide", "design": {"channel": "GaN", "host": "Si", "guest": "Si", "share": 0.1, "nitrogen": 0.1}, "what": "one periodic stack of amorphous Si₁O₁.₇₁N₀.₁₉ and GaN(0001), with two interfaces", "formula": "Ga120H18N130O80Si43", "method": "Quenched from the melt with the learned potential PET-MAD, and partly relaxed in r²SCAN with the channel's inner planes held. The barriers use this stack's line-up, HSE06 edges for the channel, and dielectric-dependent PBE0 edges for the vibrating glass. The channel is two mirrored halves, whose backs are capped with hydrogen and face each other across a gap.", "check_against_measurements": {"summary": "Barriers for holes were compared with 18 photoemission values from three groups, mostly of simple oxides on GaN. A change of insulator within one group's values was 0.63 eV off, against 1.03 eV for predicting no change, but among the metal oxides alone it was hardly better than predicting no change. Barriers for electrons failed the same check (1.6 eV off, no better than no change), and oxynitrides, the interface's own dipole and the other properties are unchecked.", "properties": {"barrier for holes": {"bar": "missed, with an error in a change of 0.63 eV, where 0.5 was allowed and predicting no change gives 1.03", "least_change_taken_as_resolved": "0.65 eV"}}, "failed": {"barrier for electrons": "an error in a change of 1.63 eV, against a bar of 0.50 and 1.60 for predicting no change"}}, "known_limit": "Against 12 measured cases on GaN and SiC, ten of this method's conduction edges were within about 0.8 eV, as often high as low. MgO's was about 3 eV too low, and that of an oxide of Al and Ti 1.5 eV too high. So a change in the barrier for electrons between insulators was no better than predicting none.", "caveats": ["By our own rule, a cell is partly crystallised if its cations' strongest Bragg peak is over half a perfect crystal's. Glassy ones have 0.15 to 0.4 of it, and some lie between.", "The hybrid's gaps of these glasses can miss those of real films by about 2 eV either way. Silica's is 9.9 eV against a measured 8.9 (Afanas'ev and Stesmans, 2000), and MgO's barriers on GaN are 2.3 eV for holes and 0.1 for electrons, against a measured 1.2 and 2.8 (Supardan and colleagues, 2019)."], "against_photoemission": "This very pair wasn't compared. In the check's SiO₂ on GaN, the barrier for holes is within 0.1 eV of the median of 2 series of measurements (whose values span 1.2 eV). Nitrogen moves the valence edge, and this design may miss by another amount.", "quench_ps": 13.8, "partly_crystallised": false, "strongest_bragg_peak_of_the_cations": 0.205, "barriers_ev": {"electrons": 3.896, "holes": 1.496}, "r2scan_gap_at_one_k_point_ev": 1.476, "largest_force_left_ev_angstrom": 0.062, "structure_from_learned_potential": {"lattice_angstrom": [[9.567, 5.524, 0.0], [-9.567, 5.524, 0.0], [0.0, 0.0, 47.282]], "sites_fractional": [["Ga", 0.0024, 0.4988, 0.5947], ["Ga", 0.1666, 0.83, 0.5947], ["Ga", 0.9939, 0.0023, 0.5954], ["Ga", 0.1525, 0.3136, 0.5936], ["Ga", 0.3329, 0.6617, 0.5943], ["Ga", 0.3375, 0.1621, 0.5863], ["Ga", 0.4958, 0.495, 0.5946], ["Ga", 0.6691, 0.8241, 0.5933], ["Ga", 0.5055, 0.9898, 0.5937], ["Ga", 0.6667, 0.3304, 0.5909], ["Ga", 0.8268, 0.6558, 0.5978], ["Ga", 0.8298, 0.1619, 0.5864], ["N", 0.1674, 0.6653, 0.5802], ["N", 0.3385, 0.995, 0.5803], ["N", 0.1681, 0.158, 0.579], ["N", 0.3217, 0.4859, 0.5819], ["N", 0.5028, 0.8237, 0.5786], ["N", 0.4983, 0.3318, 0.5785], ["N", 0.6642, 0.6553, 0.5798], ["N", 0.8312, 0.9966, 0.5787], ["N", 0.6634, 0.1608, 0.5787], ["N", 0.8373, 0.4962, 0.5793], ["N", 0.9958, 0.832, 0.5836], ["N", 0.9976, 0.3282, 0.5793], ["Ga", 0.1671, 0.6665, 0.5391], ["Ga", 0.3339, 0.9972, 0.538], ["Ga", 0.1655, 0.1657, 0.5375], ["Ga", 0.3324, 0.4988, 0.5395], ["Ga", 0.5007, 0.8315, 0.5383], ["Ga", 0.5009, 0.3353, 0.5374], ["Ga", 0.6671, 0.6649, 0.539], ["Ga", 0.8327, 0.9978, 0.5375], ["Ga", 0.6649, 0.1657, 0.5374], ["Ga", 0.8351, 0.501, 0.5387], ["Ga", 0.9985, 0.8323, 0.5403], ["Ga", 0.0011, 0.335, 0.5377], ["N", 0.0, 0.5, 0.5249], ["N", 0.1667, 0.8333, 0.5249], ["N", 0.0, 0.0, 0.5249], ["N", 0.1667, 0.3333, 0.5249], ["N", 0.3333, 0.6667, 0.5249], ["N", 0.3333, 0.1667, 0.5249], ["N", 0.5, 0.5, 0.5249], ["N", 0.6667, 0.8333, 0.5249], ["N", 0.5, 0.0, 0.5249], ["N", 0.6667, 0.3333, 0.5249], ["N", 0.8333, 0.6667, 0.5249], ["N", 0.8333, 0.1667, 0.5249], ["Ga", 0.0, 0.5, 0.4836], ["Ga", 0.1667, 0.8333, 0.4836], ["Ga", 0.0, 0.0, 0.4836], ["Ga", 0.1667, 0.3333, 0.4836], ["Ga", 0.3333, 0.6667, 0.4836], ["Ga", 0.3333, 0.1667, 0.4836], ["Ga", 0.5, 0.5, 0.4836], ["Ga", 0.6667, 0.8333, 0.4836], ["Ga", 0.5, 0.0, 0.4836], ["Ga", 0.6667, 0.3333, 0.4836], ["Ga", 0.8333, 0.6667, 0.4836], ["Ga", 0.8333, 0.1667, 0.4836], ["N", 0.1667, 0.6667, 0.47], ["N", 0.3333, 1.0, 0.47], ["N", 0.1667, 0.1667, 0.47], ["N", 0.3333, 0.5, 0.47], ["N", 0.5, 0.8333, 0.47], ["N", 0.5, 0.3333, 0.47], ["N", 0.6667, 0.6667, 0.47], ["N", 0.8333, 1.0, 0.47], ["N", 0.6667, 0.1667, 0.47], ["N", 0.8333, 0.5, 0.47], ["N", 0.0, 0.8333, 0.47], ["N", 1.0, 0.3333, 0.47], ["Ga", 0.1667, 0.6667, 0.4286], ["Ga", 0.3333, 1.0, 0.4286], ["Ga", 0.1667, 0.1667, 0.4286], ["Ga", 0.3333, 0.5, 0.4286], ["Ga", 0.5, 0.8333, 0.4286], ["Ga", 0.5, 0.3333, 0.4286], ["Ga", 0.6667, 0.6667, 0.4286], ["Ga", 0.8333, 1.0, 0.4286], ["Ga", 0.6667, 0.1667, 0.4286], ["Ga", 0.8333, 0.5, 0.4286], ["Ga", 0.0, 0.8333, 0.4286], ["Ga", 1.0, 0.3333, 0.4286], ["N", 0.0, 0.5, 0.4151], ["N", 0.1667, 0.8333, 0.4151], ["N", 0.0, 0.0, 0.4151], ["N", 0.1667, 0.3333, 0.4151], ["N", 0.3333, 0.6667, 0.4151], ["N", 0.3333, 0.1667, 0.4151], ["N", 0.5, 0.5, 0.4151], ["N", 0.6667, 0.8333, 0.4151], ["N", 0.5, 0.0, 0.4151], ["N", 0.6667, 0.3333, 0.4151], ["N", 0.8333, 0.6667, 0.4151], ["N", 0.8333, 0.1667, 0.4151], ["Ga", 0.0, 0.5, 0.3737], ["Ga", 0.1667, 0.8333, 0.3737], ["Ga", 0.0, 0.0, 0.3737], ["Ga", 0.1667, 0.3333, 0.3737], ["Ga", 0.3333, 0.6667, 0.3737], ["Ga", 0.3333, 0.1667, 0.3737], ["Ga", 0.5, 0.5, 0.3737], ["Ga", 0.6667, 0.8333, 0.3737], ["Ga", 0.5, 0.0, 0.3737], ["Ga", 0.6667, 0.3333, 0.3737], ["Ga", 0.8333, 0.6667, 0.3737], ["Ga", 0.8333, 0.1667, 0.3737], ["N", 0.1667, 0.6667, 0.3602], ["N", 0.3333, 1.0, 0.3602], ["N", 0.1667, 0.1667, 0.3602], ["N", 0.3333, 0.5, 0.3602], ["N", 0.5, 0.8333, 0.3602], ["N", 0.5, 0.3333, 0.3602], ["N", 0.6667, 0.6667, 0.3602], ["N", 0.8333, 1.0, 0.3602], ["N", 0.6667, 0.1667, 0.3602], ["N", 0.8333, 0.5, 0.3602], ["N", 0.0, 0.8333, 0.3602], ["N", 1.0, 0.3333, 0.3602], ["H", 0.3333, 1.0, 0.3386], ["H", 0.1667, 0.1667, 0.3386], ["H", 0.3333, 0.5, 0.3386], ["H", 0.5, 0.8333, 0.3386], ["H", 0.6667, 0.6667, 0.3386], ["H", 0.6667, 0.1667, 0.3386], ["H", 0.8333, 0.5, 0.3386], ["H", 0.0, 0.8333, 0.3386], ["H", 1.0, 0.3333, 0.3386], ["Ga", 0.0065, 0.5126, 0.9995], ["Ga", 0.1779, 0.8561, 0.9979], ["Ga", 0.9898, 0.9956, 0.9947], ["Ga", 0.1675, 0.3279, 0.9978], ["Ga", 0.33, 0.6717, 0.0041], ["Ga", 0.319, 0.1469, 0.9979], ["Ga", 0.5009, 0.4971, 0.0034], ["Ga", 0.6659, 0.8367, 0.0023], ["Ga", 0.5035, 0.0012, 0.0088], ["Ga", 0.6692, 0.3293, 0.9976], ["Ga", 0.8449, 0.6726, 0.9964], ["Ga", 0.8433, 0.1733, 0.001], ["N", 0.1688, 0.6805, 0.0144], ["N", 0.3426, 0.0042, 0.0182], ["N", 0.159, 0.1596, 0.0125], ["N", 0.3347, 0.5017, 0.0124], ["N", 0.4978, 0.8319, 0.0171], ["N", 0.4947, 0.3249, 0.0104], ["N", 0.6702, 0.6662, 0.0114], ["N", 0.832, 0.001, 0.0143], ["N", 0.6734, 0.1689, 0.014], ["N", 0.8317, 0.5003, 0.0115], ["N", 0.003, 0.839, 0.0123], ["N", 0.0111, 0.3467, 0.0132], ["Ga", 0.166, 0.6695, 0.0552], ["Ga", 0.3321, 0.9996, 0.0574], ["Ga", 0.1644, 0.1642, 0.0536], ["Ga", 0.3321, 0.4988, 0.0551], ["Ga", 0.4998, 0.8325, 0.0574], ["Ga", 0.4985, 0.3294, 0.054], ["Ga", 0.669, 0.6672, 0.0546], ["Ga", 0.8352, 0.0008, 0.0549], ["Ga", 0.6696, 0.1688, 0.0557], ["Ga", 0.8335, 0.5009, 0.0537], ["Ga", 0.0009, 0.8353, 0.0535], ["Ga", 0.0027, 0.3362, 0.0545], ["N", 0.0, 0.5, 0.0685], ["N", 0.1667, 0.8333, 0.0685], ["N", 0.0, 0.0, 0.0685], ["N", 0.1667, 0.3333, 0.0685], ["N", 0.3333, 0.6667, 0.0685], ["N", 0.3333, 0.1667, 0.0685], ["N", 0.5, 0.5, 0.0685], ["N", 0.6667, 0.8333, 0.0685], ["N", 0.5, 0.0, 0.0685], ["N", 0.6667, 0.3333, 0.0685], ["N", 0.8333, 0.6667, 0.0685], ["N", 0.8333, 0.1667, 0.0685], ["Ga", 0.0, 0.5, 0.1099], ["Ga", 0.1667, 0.8333, 0.1099], ["Ga", 0.0, 0.0, 0.1099], ["Ga", 0.1667, 0.3333, 0.1099], ["Ga", 0.3333, 0.6667, 0.1099], ["Ga", 0.3333, 0.1667, 0.1099], ["Ga", 0.5, 0.5, 0.1099], ["Ga", 0.6667, 0.8333, 0.1099], ["Ga", 0.5, 0.0, 0.1099], ["Ga", 0.6667, 0.3333, 0.1099], ["Ga", 0.8333, 0.6667, 0.1099], ["Ga", 0.8333, 0.1667, 0.1099], ["N", 0.1667, 0.6667, 0.1234], ["N", 0.3333, 1.0, 0.1234], ["N", 0.1667, 0.1667, 0.1234], ["N", 0.3333, 0.5, 0.1234], ["N", 0.5, 0.8333, 0.1234], ["N", 0.5, 0.3333, 0.1234], ["N", 0.6667, 0.6667, 0.1234], ["N", 0.8333, 1.0, 0.1234], ["N", 0.6667, 0.1667, 0.1234], ["N", 0.8333, 0.5, 0.1234], ["N", 0.0, 0.8333, 0.1234], ["N", 1.0, 0.3333, 0.1234], ["Ga", 0.1667, 0.6667, 0.1648], ["Ga", 0.3333, 1.0, 0.1648], ["Ga", 0.1667, 0.1667, 0.1648], ["Ga", 0.3333, 0.5, 0.1648], ["Ga", 0.5, 0.8333, 0.1648], ["Ga", 0.5, 0.3333, 0.1648], ["Ga", 0.6667, 0.6667, 0.1648], ["Ga", 0.8333, 1.0, 0.1648], ["Ga", 0.6667, 0.1667, 0.1648], ["Ga", 0.8333, 0.5, 0.1648], ["Ga", 0.0, 0.8333, 0.1648], ["Ga", 1.0, 0.3333, 0.1648], ["N", 0.0, 0.5, 0.1783], ["N", 0.1667, 0.8333, 0.1783], ["N", 0.0, 0.0, 0.1783], ["N", 0.1667, 0.3333, 0.1783], ["N", 0.3333, 0.6667, 0.1783], ["N", 0.3333, 0.1667, 0.1783], ["N", 0.5, 0.5, 0.1783], ["N", 0.6667, 0.8333, 0.1783], ["N", 0.5, 0.0, 0.1783], ["N", 0.6667, 0.3333, 0.1783], ["N", 0.8333, 0.6667, 0.1783], ["N", 0.8333, 0.1667, 0.1783], ["Ga", 0.0, 0.5, 0.2197], ["Ga", 0.1667, 0.8333, 0.2197], ["Ga", 0.0, 0.0, 0.2197], ["Ga", 0.1667, 0.3333, 0.2197], ["Ga", 0.3333, 0.6667, 0.2197], ["Ga", 0.3333, 0.1667, 0.2197], ["Ga", 0.5, 0.5, 0.2197], ["Ga", 0.6667, 0.8333, 0.2197], ["Ga", 0.5, 0.0, 0.2197], ["Ga", 0.6667, 0.3333, 0.2197], ["Ga", 0.8333, 0.6667, 0.2197], ["Ga", 0.8333, 0.1667, 0.2197], ["N", 0.1667, 0.6667, 0.2333], ["N", 0.3333, 1.0, 0.2333], ["N", 0.1667, 0.1667, 0.2333], ["N", 0.3333, 0.5, 0.2333], ["N", 0.5, 0.8333, 0.2333], ["N", 0.5, 0.3333, 0.2333], ["N", 0.6667, 0.6667, 0.2333], ["N", 0.8333, 1.0, 0.2333], ["N", 0.6667, 0.1667, 0.2333], ["N", 0.8333, 0.5, 0.2333], ["N", 0.0, 0.8333, 0.2333], ["N", 1.0, 0.3333, 0.2333], ["H", 0.3333, 1.0, 0.2548], ["H", 0.1667, 0.1667, 0.2548], ["H", 0.3333, 0.5, 0.2548], ["H", 0.5, 0.8333, 0.2548], ["H", 0.6667, 0.6667, 0.2548], ["H", 0.6667, 0.1667, 0.2548], ["H", 0.8333, 0.5, 0.2548], ["H", 0.0, 0.8333, 0.2548], ["H", 1.0, 0.3333, 0.2548], ["O", 0.2131, 0.7003, 0.9151], ["Si", 0.4824, 0.5574, 0.7208], ["O", 0.9125, 0.8421, 0.9051], ["O", 0.0709, 0.5404, 0.6866], ["O", 0.1054, 0.1067, 0.6758], ["O", 0.5713, 0.035, 0.8859], ["N", 0.0175, 0.4032, 0.8159], ["Si", 0.3405, 0.0438, 0.9392], ["Si", 0.0441, 0.8763, 0.8348], ["O", 0.3202, 0.6937, 0.9628], ["Si", 0.9366, 0.2336, 0.8287], ["Si", 0.5162, 0.6187, 0.8747], ["Si", 0.5616, 0.8404, 0.7806], ["O", 0.5525, 0.9688, 0.6294], ["O", 0.2166, 0.304, 0.9616], ["Si", 0.6563, 0.4085, 0.8148], ["Si", 0.1605, 0.325, 0.9316], ["Si", 0.1057, 0.2217, 0.8854], ["O", 0.9309, 0.1348, 0.8026], ["O", 0.3977, 0.6413, 0.7256], ["Si", 0.684, 0.6283, 0.7656], ["O", 0.4996, 0.557, 0.8431], ["Si", 0.1008, 0.0243, 0.7839], ["O", 0.8328, 0.3814, 0.6637], ["O", 0.8868, 0.8557, 0.7258], ["O", 0.2454, 0.3474, 0.9015], ["Si", 0.2698, 0.1373, 0.7494], ["O", 0.8491, 0.0148, 0.6653], ["O", 0.4309, 0.2131, 0.9339], ["O", 0.0158, 0.2914, 0.6682], ["Si", 0.8099, 0.7033, 0.7098], ["O", 0.6056, 0.3868, 0.8482], ["O", 0.1264, 0.8057, 0.6861], ["Si", 0.2193, 0.0144, 0.8808], ["O", 0.666, 0.3604, 0.9044], ["O", 0.355, 0.2911, 0.664], ["Si", 0.2654, 0.6782, 0.8842], ["N", 0.909, 0.9642, 0.9566], ["Si", 0.7492, 0.8481, 0.6594], ["O", 0.0462, 0.5921, 0.9636], ["O", 0.3132, 0.0482, 0.6689], ["O", 0.911, 0.634, 0.7118], ["Si", 0.819, 0.7668, 0.8767], ["Si", 0.475, 0.7345, 0.9477], ["O", 0.6766, 0.2865, 0.9602], ["Si", 0.2937, 0.6644, 0.7465], ["Si", 0.2658, 0.1511, 0.682], ["O", 0.1378, 0.4567, 0.9351], ["O", 0.8951, 0.8464, 0.8474], ["O", 0.4035, 0.4326, 0.7441], ["Si", 0.1233, 0.4581, 0.8448], ["O", 0.3719, 0.8471, 0.6712], ["O", 0.5003, 0.73, 0.807], ["O", 0.7955, 0.6079, 0.8756], ["O", 0.9108, 0.2982, 0.7664], ["O", 0.4433, 0.5747, 0.944], ["N", 0.5401, 0.5054, 0.8956], ["O", 0.7726, 0.1766, 0.8359], ["Si", 0.7347, 0.4337, 0.6489], ["Si", 0.9262, 0.6319, 0.7938], ["O", 0.7836, 0.746, 0.6783], ["O", 0.0552, 0.479, 0.6302], ["Si", 0.0019, 0.1448, 0.659], ["O", 0.0347, 0.1541, 0.624], ["O", 0.128, 0.024, 0.8174], ["O", 0.9053, 0.2026, 0.965], ["O", 0.6937, 0.7209, 0.9328], ["Si", 0.4734, 0.8287, 0.6492], ["O", 0.6263, 0.2547, 0.8045], ["N", 0.6617, 0.0283, 0.7864], ["O", 0.1938, 0.5224, 0.7659], ["Si", 0.4467, 0.9876, 0.8631], ["Si", 0.167, 0.6073, 0.9435], ["N", 0.5975, 0.4828, 0.7878], ["O", 0.1952, 0.9798, 0.7632], ["O", 0.4597, 0.5251, 0.6878], ["Si", 0.2509, 0.8835, 0.6636], ["O", 0.4701, 0.0078, 0.9384], ["Si", 0.5973, 0.323, 0.9364], ["N", 0.0133, 0.1842, 0.9165], ["Si", 0.4095, 0.5702, 0.8178], ["Si", 0.885, 0.0919, 0.9406], ["O", 0.7341, 0.0436, 0.926], ["Si", 0.6378, 0.1183, 0.8142], ["Si", 0.037, 0.4454, 0.7806], ["O", 0.2741, 0.5605, 0.8317], ["O", 0.4072, 0.2332, 0.7688], ["Si", 0.5747, 0.9834, 0.9176], ["O", 0.3814, 0.689, 0.6309], ["O", 0.3374, 0.824, 0.8676], ["O", 0.5925, 0.814, 0.6664], ["O", 0.0358, 0.7625, 0.8123], ["N", 0.0556, 0.2829, 0.8563], ["O", 0.2313, 0.976, 0.913], ["N", 0.2475, 0.0031, 0.969], ["Si", 0.838, 0.1325, 0.7749], ["O", 0.7709, 0.8292, 0.6257], ["O", 0.3487, 0.4312, 0.7978], ["Si", 0.8628, 0.8135, 0.9389], ["O", 0.5079, 0.5089, 0.6325], ["O", 0.2894, 0.1591, 0.7161], ["O", 0.9977, 0.5655, 0.7751], ["O", 0.1555, 0.1715, 0.7658], ["O", 0.6685, 0.7634, 0.8756], ["O", 0.8473, 0.0519, 0.7474], ["Si", 0.0707, 0.6656, 0.7047], ["Si", 0.9955, 0.4259, 0.6618], ["N", 0.6548, 0.6056, 0.729], ["O", 0.8913, 0.7124, 0.9588], ["O", 0.6331, 0.4425, 0.6727], ["O", 0.414, 0.8009, 0.7643], ["O", 0.632, 0.3084, 0.6279], ["O", 0.5013, 0.0072, 0.8311], ["O", 0.5959, 0.8384, 0.9678], ["O", 0.8449, 0.6726, 0.7708], ["O", 0.8201, 0.5196, 0.8163], ["O", 0.1931, 0.8459, 0.632], ["O", 0.1205, 0.5559, 0.87], ["O", 0.184, 0.6971, 0.7299], ["O", 0.6005, 0.4629, 0.95], ["O", 0.3759, 0.0841, 0.8676], ["Si", 0.4304, 0.3878, 0.775], ["O", 0.827, 0.5823, 0.6326], ["Si", 0.8363, 0.9026, 0.7534], ["N", 0.673, 0.7851, 0.7668], ["Si", 0.6519, 0.4578, 0.8798], ["Si", 0.5708, 0.562, 0.9296], ["O", 0.4981, 0.8136, 0.9182], ["O", 0.1467, 0.1073, 0.8751], ["Si", 0.4925, 0.4447, 0.6633], ["O", 0.1281, 0.8739, 0.8623], ["O", 0.938, 0.9249, 0.7797], ["O", 0.3784, 0.624, 0.8836]]}, "structure_after_r2scan": {"lattice_angstrom": [[9.567, 5.524, 0.0], [-9.567, 5.524, 0.0], [0.0, 0.0, 47.282]], "sites_fractional": [["Ga", 0.003, 0.4998, 0.5947], ["Ga", 0.1663, 0.8303, 0.5948], ["Ga", 0.993, 0.0037, 0.5956], ["Ga", 0.1523, 0.3159, 0.5944], ["Ga", 0.3336, 0.6639, 0.5949], ["Ga", 0.3373, 0.1635, 0.5872], ["Ga", 0.4966, 0.4972, 0.5948], ["Ga", 0.6704, 0.8262, 0.5935], ["Ga", 0.5055, 0.9914, 0.5939], ["Ga", 0.6671, 0.3321, 0.5915], ["Ga", 0.8281, 0.657, 0.5975], ["Ga", 0.831, 0.1637, 0.5874], ["N", 0.1679, 0.666, 0.5802], ["N", 0.338, 0.9962, 0.5805], ["N", 0.1676, 0.1595, 0.5795], ["N", 0.3226, 0.4882, 0.5821], ["N", 0.5038, 0.8255, 0.5788], ["N", 0.4986, 0.3332, 0.5789], ["N", 0.6655, 0.6577, 0.5799], ["N", 0.8319, 0.9986, 0.5786], ["N", 0.6642, 0.1626, 0.579], ["N", 0.8375, 0.4973, 0.5793], ["N", 0.9962, 0.8334, 0.5835], ["N", 0.9983, 0.3298, 0.5792], ["Ga", 0.1672, 0.6664, 0.5392], ["Ga", 0.3339, 0.9975, 0.5384], ["Ga", 0.1656, 0.1659, 0.5379], ["Ga", 0.3321, 0.4989, 0.5399], ["Ga", 0.5007, 0.8317, 0.5386], ["Ga", 0.5009, 0.3355, 0.5378], ["Ga", 0.6672, 0.6652, 0.5392], ["Ga", 0.8328, 0.9983, 0.5376], ["Ga", 0.6652, 0.166, 0.5378], ["Ga", 0.8351, 0.501, 0.5389], ["Ga", 0.9984, 0.8325, 0.5405], ["Ga", 0.001, 0.3349, 0.5379], ["N", 0.0, 0.5, 0.5249], ["N", 0.1667, 0.8333, 0.5249], ["N", 0.0, 0.0, 0.5249], ["N", 0.1667, 0.3333, 0.5249], ["N", 0.3333, 0.6667, 0.5249], ["N", 0.3333, 0.1667, 0.5249], ["N", 0.5, 0.5, 0.5249], ["N", 0.6667, 0.8333, 0.5249], ["N", 0.5, 0.0, 0.5249], ["N", 0.6667, 0.3333, 0.5249], ["N", 0.8333, 0.6667, 0.5249], ["N", 0.8333, 0.1667, 0.5249], ["Ga", 0.0, 0.5, 0.4836], ["Ga", 0.1667, 0.8333, 0.4836], ["Ga", 0.0, 0.0, 0.4836], ["Ga", 0.1667, 0.3333, 0.4836], ["Ga", 0.3333, 0.6667, 0.4836], ["Ga", 0.3333, 0.1667, 0.4836], ["Ga", 0.5, 0.5, 0.4836], ["Ga", 0.6667, 0.8333, 0.4836], ["Ga", 0.5, 0.0, 0.4836], ["Ga", 0.6667, 0.3333, 0.4836], ["Ga", 0.8333, 0.6667, 0.4836], ["Ga", 0.8333, 0.1667, 0.4836], ["N", 0.1667, 0.6667, 0.47], ["N", 0.3333, 1.0, 0.47], ["N", 0.1667, 0.1667, 0.47], ["N", 0.3333, 0.5, 0.47], ["N", 0.5, 0.8333, 0.47], ["N", 0.5, 0.3333, 0.47], ["N", 0.6667, 0.6667, 0.47], ["N", 0.8333, 1.0, 0.47], ["N", 0.6667, 0.1667, 0.47], ["N", 0.8333, 0.5, 0.47], ["N", 0.0, 0.8333, 0.47], ["N", 1.0, 0.3333, 0.47], ["Ga", 0.1667, 0.6667, 0.4286], ["Ga", 0.3333, 1.0, 0.4286], ["Ga", 0.1667, 0.1667, 0.4286], ["Ga", 0.3333, 0.5, 0.4286], ["Ga", 0.5, 0.8333, 0.4286], ["Ga", 0.5, 0.3333, 0.4286], ["Ga", 0.6667, 0.6667, 0.4286], ["Ga", 0.8333, 1.0, 0.4286], ["Ga", 0.6667, 0.1667, 0.4286], ["Ga", 0.8333, 0.5, 0.4286], ["Ga", 0.0, 0.8333, 0.4286], ["Ga", 1.0, 0.3333, 0.4286], ["N", 0.0, 0.5, 0.4151], ["N", 0.1667, 0.8333, 0.4151], ["N", 0.0, 0.0, 0.4151], ["N", 0.1667, 0.3333, 0.4151], ["N", 0.3333, 0.6667, 0.4151], ["N", 0.3333, 0.1667, 0.4151], ["N", 0.5, 0.5, 0.4151], ["N", 0.6667, 0.8333, 0.4151], ["N", 0.5, 0.0, 0.4151], ["N", 0.6667, 0.3333, 0.4151], ["N", 0.8333, 0.6667, 0.4151], ["N", 0.8333, 0.1667, 0.4151], ["Ga", 0.0, 0.5, 0.3737], ["Ga", 0.1667, 0.8333, 0.3737], ["Ga", 0.0, 0.0, 0.3737], ["Ga", 0.1667, 0.3333, 0.3737], ["Ga", 0.3333, 0.6667, 0.3737], ["Ga", 0.3333, 0.1667, 0.3737], ["Ga", 0.5, 0.5, 0.3737], ["Ga", 0.6667, 0.8333, 0.3737], ["Ga", 0.5, 0.0, 0.3737], ["Ga", 0.6667, 0.3333, 0.3737], ["Ga", 0.8333, 0.6667, 0.3737], ["Ga", 0.8333, 0.1667, 0.3737], ["N", 0.1667, 0.6667, 0.3602], ["N", 0.3333, 1.0, 0.3602], ["N", 0.1667, 0.1667, 0.3602], ["N", 0.3333, 0.5, 0.3602], ["N", 0.5, 0.8333, 0.3602], ["N", 0.5, 0.3333, 0.3602], ["N", 0.6667, 0.6667, 0.3602], ["N", 0.8333, 1.0, 0.3602], ["N", 0.6667, 0.1667, 0.3602], ["N", 0.8333, 0.5, 0.3602], ["N", 0.0, 0.8333, 0.3602], ["N", 1.0, 0.3333, 0.3602], ["H", 0.3333, 1.0, 0.3386], ["H", 0.1667, 0.1667, 0.3386], ["H", 0.3333, 0.5, 0.3386], ["H", 0.5, 0.8333, 0.3386], ["H", 0.6667, 0.6667, 0.3386], ["H", 0.6667, 0.1667, 0.3386], ["H", 0.8333, 0.5, 0.3386], ["H", 0.0, 0.8333, 0.3386], ["H", 1.0, 0.3333, 0.3386], ["Ga", 0.0055, 0.5155, 0.9995], ["Ga", 0.1755, 0.8555, 0.9974], ["Ga", 0.9892, 0.9983, 0.994], ["Ga", 0.1678, 0.3308, 0.9979], ["Ga", 0.3291, 0.6732, 0.004], ["Ga", 0.3172, 0.147, 0.998], ["Ga", 0.5016, 0.4981, 0.001], ["Ga", 0.6645, 0.8395, 0.0016], ["Ga", 0.5033, 0.001, 0.0074], ["Ga", 0.6676, 0.3317, 0.9982], ["Ga", 0.8432, 0.6753, 0.9958], ["Ga", 0.8423, 0.1752, 0.001], ["N", 0.1684, 0.6812, 0.0148], ["N", 0.342, 0.0038, 0.0176], ["N", 0.1585, 0.1618, 0.0124], ["N", 0.3357, 0.5038, 0.0119], ["N", 0.4967, 0.8323, 0.0173], ["N", 0.4933, 0.3264, 0.0108], ["N", 0.6688, 0.6687, 0.0109], ["N", 0.8316, 0.003, 0.0141], ["N", 0.6721, 0.1703, 0.0137], ["N", 0.831, 0.5034, 0.0116], ["N", 0.0018, 0.8408, 0.012], ["N", 0.0107, 0.3489, 0.0131], ["Ga", 0.166, 0.6695, 0.0552], ["Ga", 0.3325, 0.9995, 0.0569], ["Ga", 0.164, 0.1644, 0.0535], ["Ga", 0.3327, 0.4992, 0.0546], ["Ga", 0.4997, 0.8328, 0.0573], ["Ga", 0.498, 0.3302, 0.0537], ["Ga", 0.6684, 0.6673, 0.054], ["Ga", 0.835, 0.0008, 0.0547], ["Ga", 0.6689, 0.1685, 0.0555], ["Ga", 0.8334, 0.5015, 0.0537], ["Ga", 0.0007, 0.8355, 0.0532], ["Ga", 0.0028, 0.3367, 0.0543], ["N", 0.0, 0.5, 0.0685], ["N", 0.1667, 0.8333, 0.0685], ["N", 0.0, 0.0, 0.0685], ["N", 0.1667, 0.3333, 0.0685], ["N", 0.3333, 0.6667, 0.0685], ["N", 0.3333, 0.1667, 0.0685], ["N", 0.5, 0.5, 0.0685], ["N", 0.6667, 0.8333, 0.0685], ["N", 0.5, 0.0, 0.0685], ["N", 0.6667, 0.3333, 0.0685], ["N", 0.8333, 0.6667, 0.0685], ["N", 0.8333, 0.1667, 0.0685], ["Ga", 0.0, 0.5, 0.1099], ["Ga", 0.1667, 0.8333, 0.1099], ["Ga", 0.0, 0.0, 0.1099], ["Ga", 0.1667, 0.3333, 0.1099], ["Ga", 0.3333, 0.6667, 0.1099], ["Ga", 0.3333, 0.1667, 0.1099], ["Ga", 0.5, 0.5, 0.1099], ["Ga", 0.6667, 0.8333, 0.1099], ["Ga", 0.5, 0.0, 0.1099], ["Ga", 0.6667, 0.3333, 0.1099], ["Ga", 0.8333, 0.6667, 0.1099], ["Ga", 0.8333, 0.1667, 0.1099], ["N", 0.1667, 0.6667, 0.1234], ["N", 0.3333, 1.0, 0.1234], ["N", 0.1667, 0.1667, 0.1234], ["N", 0.3333, 0.5, 0.1234], ["N", 0.5, 0.8333, 0.1234], ["N", 0.5, 0.3333, 0.1234], ["N", 0.6667, 0.6667, 0.1234], ["N", 0.8333, 1.0, 0.1234], ["N", 0.6667, 0.1667, 0.1234], ["N", 0.8333, 0.5, 0.1234], ["N", 0.0, 0.8333, 0.1234], ["N", 1.0, 0.3333, 0.1234], ["Ga", 0.1667, 0.6667, 0.1648], ["Ga", 0.3333, 1.0, 0.1648], ["Ga", 0.1667, 0.1667, 0.1648], ["Ga", 0.3333, 0.5, 0.1648], ["Ga", 0.5, 0.8333, 0.1648], ["Ga", 0.5, 0.3333, 0.1648], ["Ga", 0.6667, 0.6667, 0.1648], ["Ga", 0.8333, 1.0, 0.1648], ["Ga", 0.6667, 0.1667, 0.1648], ["Ga", 0.8333, 0.5, 0.1648], ["Ga", 0.0, 0.8333, 0.1648], ["Ga", 1.0, 0.3333, 0.1648], ["N", 0.0, 0.5, 0.1783], ["N", 0.1667, 0.8333, 0.1783], ["N", 0.0, 0.0, 0.1783], ["N", 0.1667, 0.3333, 0.1783], ["N", 0.3333, 0.6667, 0.1783], ["N", 0.3333, 0.1667, 0.1783], ["N", 0.5, 0.5, 0.1783], ["N", 0.6667, 0.8333, 0.1783], ["N", 0.5, 0.0, 0.1783], ["N", 0.6667, 0.3333, 0.1783], ["N", 0.8333, 0.6667, 0.1783], ["N", 0.8333, 0.1667, 0.1783], ["Ga", 0.0, 0.5, 0.2197], ["Ga", 0.1667, 0.8333, 0.2197], ["Ga", 0.0, 0.0, 0.2197], ["Ga", 0.1667, 0.3333, 0.2197], ["Ga", 0.3333, 0.6667, 0.2197], ["Ga", 0.3333, 0.1667, 0.2197], ["Ga", 0.5, 0.5, 0.2197], ["Ga", 0.6667, 0.8333, 0.2197], ["Ga", 0.5, 0.0, 0.2197], ["Ga", 0.6667, 0.3333, 0.2197], ["Ga", 0.8333, 0.6667, 0.2197], ["Ga", 0.8333, 0.1667, 0.2197], ["N", 0.1667, 0.6667, 0.2333], ["N", 0.3333, 1.0, 0.2333], ["N", 0.1667, 0.1667, 0.2333], ["N", 0.3333, 0.5, 0.2333], ["N", 0.5, 0.8333, 0.2333], ["N", 0.5, 0.3333, 0.2333], ["N", 0.6667, 0.6667, 0.2333], ["N", 0.8333, 1.0, 0.2333], ["N", 0.6667, 0.1667, 0.2333], ["N", 0.8333, 0.5, 0.2333], ["N", 0.0, 0.8333, 0.2333], ["N", 1.0, 0.3333, 0.2333], ["H", 0.3333, 1.0, 0.2548], ["H", 0.1667, 0.1667, 0.2548], ["H", 0.3333, 0.5, 0.2548], ["H", 0.5, 0.8333, 0.2548], ["H", 0.6667, 0.6667, 0.2548], ["H", 0.6667, 0.1667, 0.2548], ["H", 0.8333, 0.5, 0.2548], ["H", 0.0, 0.8333, 0.2548], ["H", 1.0, 0.3333, 0.2548], ["O", 0.2046, 0.7075, 0.915], ["Si", 0.4793, 0.5669, 0.7207], ["O", 0.9029, 0.853, 0.9045], ["O", 0.0743, 0.5533, 0.6863], ["O", 0.1089, 0.1207, 0.6766], ["O", 0.5658, 0.0515, 0.8855], ["N", 0.0135, 0.4152, 0.8151], ["Si", 0.3352, 0.0541, 0.939], ["Si", 0.0384, 0.8891, 0.8341], ["O", 0.3172, 0.7124, 0.9631], ["Si", 0.9342, 0.2461, 0.828], ["Si", 0.5076, 0.6297, 0.8744], ["Si", 0.5601, 0.8508, 0.7804], ["O", 0.5504, 0.9738, 0.6298], ["O", 0.2109, 0.3082, 0.9612], ["Si", 0.6525, 0.42, 0.8151], ["Si", 0.1545, 0.337, 0.9321], ["Si", 0.1014, 0.2387, 0.8853], ["O", 0.9303, 0.1485, 0.8018], ["O", 0.3947, 0.6515, 0.7249], ["Si", 0.68, 0.6388, 0.7656], ["O", 0.4883, 0.5629, 0.8434], ["Si", 0.0988, 0.0344, 0.7828], ["O", 0.833, 0.3915, 0.6654], ["O", 0.8829, 0.8639, 0.7254], ["O", 0.2388, 0.3663, 0.9017], ["Si", 0.2715, 0.1453, 0.7489], ["O", 0.8503, 0.0211, 0.6662], ["O", 0.4212, 0.2245, 0.9355], ["O", 0.0129, 0.2979, 0.6695], ["Si", 0.8067, 0.7103, 0.71], ["O", 0.6013, 0.3975, 0.8486], ["O", 0.1243, 0.8153, 0.6862], ["Si", 0.2156, 0.0302, 0.8801], ["O", 0.6566, 0.3754, 0.9056], ["O", 0.3603, 0.2968, 0.6633], ["Si", 0.2582, 0.6913, 0.8837], ["N", 0.9055, 0.9739, 0.9562], ["Si", 0.7487, 0.8554, 0.6599], ["O", 0.0449, 0.6102, 0.9647], ["O", 0.3046, 0.0516, 0.6657], ["O", 0.9091, 0.6421, 0.7119], ["Si", 0.8112, 0.7779, 0.876], ["Si", 0.4708, 0.7525, 0.9475], ["O", 0.6715, 0.3029, 0.9603], ["Si", 0.2918, 0.6742, 0.7463], ["Si", 0.268, 0.1575, 0.6815], ["O", 0.1333, 0.468, 0.9386], ["O", 0.8879, 0.8565, 0.8467], ["O", 0.4004, 0.4452, 0.7444], ["Si", 0.1189, 0.4726, 0.8439], ["O", 0.3708, 0.8548, 0.6718], ["O", 0.5001, 0.7387, 0.8067], ["O", 0.7871, 0.6191, 0.8757], ["O", 0.9073, 0.3096, 0.7657], ["O", 0.4353, 0.5915, 0.9439], ["N", 0.5312, 0.5172, 0.8959], ["O", 0.77, 0.1863, 0.8353], ["Si", 0.7367, 0.4425, 0.6496], ["Si", 0.9222, 0.6426, 0.7938], ["O", 0.7823, 0.7513, 0.6781], ["O", 0.0489, 0.4773, 0.6304], ["Si", 0.0017, 0.1531, 0.6599], ["O", 0.0326, 0.1605, 0.6247], ["O", 0.1231, 0.0364, 0.8166], ["O", 0.8943, 0.209, 0.9647], ["O", 0.6855, 0.7321, 0.9331], ["Si", 0.4717, 0.8345, 0.6499], ["O", 0.6242, 0.2666, 0.8049], ["N", 0.6593, 0.0388, 0.7862], ["O", 0.1901, 0.5324, 0.7654], ["Si", 0.4412, 0.002, 0.8625], ["Si", 0.163, 0.6212, 0.9441], ["N", 0.5929, 0.4941, 0.7881], ["O", 0.1959, 0.9889, 0.7631], ["O", 0.4546, 0.5298, 0.6877], ["Si", 0.2472, 0.8861, 0.6633], ["O", 0.4703, 0.0258, 0.9384], ["Si", 0.587, 0.3367, 0.9373], ["N", 0.0084, 0.1987, 0.9165], ["Si", 0.4036, 0.5795, 0.8174], ["Si", 0.8801, 0.1019, 0.9401], ["O", 0.7299, 0.0523, 0.9249], ["Si", 0.6348, 0.1289, 0.8139], ["Si", 0.0329, 0.4566, 0.7799], ["O", 0.2697, 0.576, 0.8307], ["O", 0.4072, 0.245, 0.7682], ["Si", 0.5714, 0.9989, 0.9169], ["O", 0.3794, 0.6948, 0.6315], ["O", 0.3302, 0.8396, 0.868], ["O", 0.5919, 0.8215, 0.667], ["O", 0.032, 0.7746, 0.812], ["N", 0.0524, 0.2982, 0.8559], ["O", 0.2312, 0.9904, 0.9121], ["N", 0.2414, 0.0046, 0.9688], ["Si", 0.835, 0.1439, 0.7742], ["O", 0.7707, 0.8385, 0.6262], ["O", 0.3421, 0.4384, 0.7979], ["Si", 0.8554, 0.8224, 0.9383], ["O", 0.5086, 0.5168, 0.6325], ["O", 0.2977, 0.1634, 0.7153], ["O", 0.9941, 0.5773, 0.7749], ["O", 0.155, 0.1799, 0.7639], ["O", 0.6604, 0.7742, 0.875], ["O", 0.845, 0.0633, 0.7467], ["Si", 0.0689, 0.6751, 0.7049], ["Si", 0.9947, 0.4331, 0.6627], ["N", 0.6513, 0.613, 0.7288], ["O", 0.881, 0.7187, 0.9581], ["O", 0.6348, 0.4539, 0.6729], ["O", 0.411, 0.809, 0.7644], ["O", 0.6366, 0.3162, 0.6285], ["O", 0.498, 0.0179, 0.8308], ["O", 0.5925, 0.8548, 0.9679], ["O", 0.8403, 0.6827, 0.7709], ["O", 0.8163, 0.5317, 0.8165], ["O", 0.1884, 0.8361, 0.6321], ["O", 0.1148, 0.5708, 0.869], ["O", 0.1825, 0.7083, 0.7299], ["O", 0.5821, 0.4733, 0.9515], ["O", 0.3708, 0.0996, 0.8662], ["Si", 0.4264, 0.3976, 0.7751], ["O", 0.8297, 0.5894, 0.6327], ["Si", 0.8331, 0.9137, 0.7527], ["N", 0.6709, 0.7963, 0.7662], ["Si", 0.6435, 0.4696, 0.88], ["Si", 0.5604, 0.5747, 0.9297], ["O", 0.4914, 0.8291, 0.9179], ["O", 0.1435, 0.1242, 0.8758], ["Si", 0.493, 0.453, 0.6635], ["O", 0.1216, 0.8895, 0.862], ["O", 0.9361, 0.9363, 0.7787], ["O", 0.3724, 0.6391, 0.8835]]}, "definitions": "The barrier for holes is the channel's valence edge less the insulator's, and that for electrons is the insulator's conduction edge less the channel's. By our own rule, the glass's valence edge passes over one filled level for every 20 anions, which in oxides usually puts it 0.2 to 0.7 eV under the highest, and with nitrogen can put it further. Its conduction edge passes over up to as many empty levels that are spread over fewer than ten atoms.", "run_times": ["r²SCAN and HSE06 on the channel's crystal (4 atoms): 11 s on 16 vCPUs (Intel Xeon).", "melt, quench and vibrations of the glass with PET-MAD, 6 runs (119 atoms): 1,652 to 2,579 s each on 4 vCPUs (AMD EPYC).", "r²SCAN relaxation of the glass in the DFT code, 6 runs (119 atoms): 101 to 241 s each on 16 vCPUs (AMD EPYC, Intel Xeon).", "levels of the glass in the DFT code, once with HSE06 and twice with dielectric-dependent PBE0, 6 runs (119 atoms): 208 to 285 s each on 16 vCPUs (AMD EPYC).", "melt and quench of the insulator on the channel with PET-MAD, 10 runs (301 atoms): 789 to 1,526 s each on 16 vCPUs (AMD EPYC, Intel Xeon).", "r²SCAN relaxation of the stack in the DFT code, 10 runs (391 atoms): 359 to 948 s each on 16 vCPUs (AMD EPYC, Intel Xeon)."]}